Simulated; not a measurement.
{"formula": "LaOTeSe2", "space_group": "P4/nmm", "property": "relaxed structure and formation energy", "method": {"name": "r²SCAN", "program": "dft", "known_error": "On compounds other than oxides and halides in our tests, it missed measured formation enthalpies by 0.06 eV per atom and volumes by 1.6% on average. Its competing phases and elements may have used any of our builds. Put on one zero, their energies agreed within 0.13 meV per atom in nine of ten, but about one magnetic run in fifty ended in another state."}, "notes": ["A learned potential took the relaxation's first steps, and DFT finished it. No distortion of lower symmetry was looked for, except any that an order of spins or orbitals brings, so the crystal may be unstable against one.", "The values with spin–orbit coupling rest on a further run, with no atom moved. All the others leave it out.", "The hull is built from a list of measured and predicted phases of these elements, in the same method. Most of those were relaxed by a learned potential and then loosely by DFT, which in a few left the potential's cell as it was.", "The states at the Fermi level are averaged over about 0.1 eV.", "A label such as Se1 counts that element's sites, in the structure's order.", "Our list of phases has no other structure of this formula, so none was compared."], "values": {"formation_energy_eV_per_atom": -1.727, "energy_above_hull_meV_per_atom": 0, "cohesive_energy_eV_per_atom": 4.55, "band_gap_eV": 0.0, "states_at_fermi_level_per_eV_per_atom": 0.14, "unenhanced_sommerfeld_coefficient_mJ_per_K2_per_mol_of_atoms": 0.34, "density_g_per_cm3": 6.1, "volume_Å3_per_atom": 23.98, "magnetic_order": "none", "formation_energy_with_spin_orbit_eV_per_atom": -1.725, "band_gap_with_spin_orbit_eV": 0.0, "states_at_fermi_level_with_spin_orbit_per_eV_per_atom": 0.15, "dimensions_of_bonding": 3, "is_polar": false, "nearest_neighbours_Å": {"La–O": 2.41, "Te–Se": 2.55}, "neighbours": {"La": "4 O at 2.41 Å and 4 Se at 3.29 Å [1 more Se at 3.92 Å]", "O": "4 La at 2.41 Å", "Te": "6 Se (1 at 2.55, 4 at 2.94 and 1 at 3.27 Å)", "Se1": "5 Te (4 at 2.94 and 1 at 3.27 Å)", "Se2": "1 Te at 2.55 Å and 4 La at 3.29 Å"}, "shortest_distances_of_other_pairs_Å": {"La–La": 3.81}, "lowest_mixture_of_other_formulas": [{"formula": "La4O4Se3", "space_group": "Amm2", "share_of_atoms": 0.55, "formation_energy_eV_per_atom": -3.128, "structure_is_from": "the Materials Project"}, {"formula": "TeSe2", "space_group": "C2", "share_of_atoms": 0.3, "formation_energy_eV_per_atom": -0.011, "structure_is_from": "the Materials Project"}, {"formula": "Te2Se", "space_group": "C2", "share_of_atoms": 0.15, "formation_energy_eV_per_atom": -0.015, "structure_is_from": "our own calculations"}], "energy_above_that_mixture_meV_per_atom": -1}, "structure": {"origin_choice": 2, "cell": {"a": 4.15, "c": 13.925}, "sites": [["La", "2c", 0.25, 0.25, 0.0874], ["O", "2a", 0.75, 0.25, 0], ["Te", "2c", 0.25, 0.25, 0.6226], ["Se", "2c", 0.25, 0.25, 0.3881], ["Se", "2c", 0.25, 0.25, 0.8056]], "relaxed_in": "r²SCAN", "before_relaxation": {"source": "a calculated one from the Alexandria database", "space_group": "P4/nmm", "origin_choice": 2, "cell": {"a": 4.165, "c": 13.989}, "sites": [["La", "2c", 0.25, 0.25, 0.0869], ["O", "2a", 0.75, 0.25, 0], ["Te", "2c", 0.25, 0.25, 0.6199], ["Se", "2c", 0.25, 0.25, 0.3918], ["Se", "2c", 0.25, 0.25, 0.8049]]}}, "notes_on_the_results": {"notes": ["Through its 4 O and 4 Se, La shares faces with 4 La, edges with 4 La, and corners with 4 La and 4 Te. Through its 6 Se, Te shares edges with 8 Te, and corners with 4 La and 4 Te (Te–Se–Te 174°).", "The formation energy is relative to double hcp La, O₂ molecules, trigonal Te and trigonal Se.", "The relaxed crystal is itself among the listed phases, one from Alexandria.", "No lower state came from starting with parallel spins."]}, "run_times": {"relaxation_and_ground_state": ["The learned potential PET-MAD, first guess at the structure, which DFT may not use (10 atoms): 11 s on 4 vCPUs (AMD EPYC).", "r²SCAN single point, 4 runs (10 atoms): from 12 s (36 k-points, spin-polarised) to 18 s (144 k-points, spin-polarised, light settings) on 4 vCPUs (AMD EPYC), summing to 57 s.", "r²SCAN relaxation, 2 runs (10 atoms, 7 steps): 11 s (243 k-points) and 22 s (392 k-points) on 16 vCPUs (AMD EPYC).", "r²SCAN single point with band energies (10 atoms, 196 k-points, bands at 111 k-points): 11 s on 16 vCPUs (AMD EPYC).", "r²SCAN single point with density of states (10 atoms, 147 k-points, 1,176-point k-mesh for the density of states): 9 s on 16 vCPUs (AMD EPYC).", "r²SCAN+SOC single point with density of states (10 atoms, 147 k-points, 1,176-point k-mesh for the density of states): 30 s on 16 vCPUs (AMD EPYC).", "Together these used 27 vCPU-minutes."]}}